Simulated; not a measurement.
{"formula": "TaO2", "space_group": "P2_1/c", "property": "electric field gradients and quadrupole couplings", "method": {"name": "r²SCAN", "program": "dft", "known_error": "In our tests on 74 crystals, 83 quadrupole couplings of various elements lay typically 10% from the measured ones, and within 25% four times in five, though small ones can be far off."}, "notes": ["The gradients are for atoms at rest. Vzz is the tensor's principal value of largest size. A coupling is the size of eQVzz/h, for the isotope's tabulated quadrupole moment Q (Stone, IAEA, INDC(NDS)-0833, 2021). A site's number counts its element's sites in the structure's order.", "Spin–orbit coupling is left out, which can move the gradients at and beside Ta. In our tests it moved some heavy elements' by next to nothing, and Bi's in Bi₂Se₃ by over half."], "caution": "The crystal's structure or ground state is in some doubt; see the notes after the results.", "values": {"sites": {"Ta": {"Vzz_1e21_V_per_m2": -8.62, "asymmetry": 0.68, "isotope": "181Ta", "quadrupole_coupling_size_MHz": 661, "highest_NQR_line_MHz": 135}, "O1": {"Vzz_1e21_V_per_m2": -1.99, "asymmetry": 0.49, "Vzz_axis": "at 88° to its shortest bond (to Ta)", "isotope": "17O", "quadrupole_coupling_size_MHz": 1.23, "highest_NQR_line_MHz": 0.355}, "O2": {"Vzz_1e21_V_per_m2": -2.84, "asymmetry": 0.46, "Vzz_axis": "at 90° to its shortest bond (to Ta)", "isotope": "17O", "quadrupole_coupling_size_MHz": 1.76, "highest_NQR_line_MHz": 0.508}}}, "structure": {"cell": {"a": 5.687, "b": 4.851, "c": 5.69, "beta": 116.92}, "sites": [["Ta", "4e", 0.2314, 0.0211, 0.2188], ["O", "4e", 0.126, 0.7295, 0.4047], ["O", "4e", 0.4053, 0.1982, 0.6078]], "relaxed_in": "r²SCAN", "starting_structure": "a calculated one from the Open Quantum Materials Database"}, "ground_state": {"method": "r²SCAN", "program": "dft", "energy_above_hull_meV_per_atom": 40, "magnetic_order": "none"}, "notes_on_the_results": {"notes": ["By Löwdin's projections, O1's p orbital along the axis of Vzz holds 1.69 electrons, and the two across it 1.63 each on average; O2's p orbital along the axis of Vzz holds 1.71 electrons, and the two across it 1.64 each on average. These counts move charge from anions to cations, so they compare only between sites with like neighbours, and to about 0.03 electron. In our tests an imbalance of under 0.2 electron followed the gradient poorly.", "The remaining notes are on the crystal's structure and ground state.", "In r²SCAN, a gap as narrow as this crystal's is often half the real one, or less."]}, "run_times": {"this_property": ["r²SCAN single point with electric field gradients (12 atoms, 256 k-points): 12 s on 4 vCPUs (AMD EPYC).", "r²SCAN single point (12 atoms, 256 k-points): 20 s on 4 vCPUs (AMD EPYC).", "Together these used 2.1 vCPU-minutes."]}}